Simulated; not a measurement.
{"formula": "BaIr2Zn2", "space_group": "I4/mmm", "property": "orbital make-up of the electronic states", "method": {"name": "r²SCAN, with Löwdin's projections of the states", "program": "our DFT code", "known_error": "In our tests on 61 crystals, our DFT code and VASP agreed within 0.05 eV on a centre and 1 point on a share nine times in ten, but another choice of orbitals often changes a share by 10 to 60% of itself, and typically moves a centre by 0.1 eV, or by 0.3 for an early metal's d and 0.7 for a metal's p."}, "notes": ["Our DFT code projects the states on free atoms' orbitals, made orthogonal by Löwdin's method, and our own script averages over energy, so counts and shares are approximate.", "A shell's centre is the mean energy of the middle 80% of its filled states, over all its element's atoms, and its marks are the means around their 10% and 90% points. Its count includes its share of the bonds, so a formally empty shell has one too.", "In our tests against measurement (in arXiv:1505.05245 and arXiv:2007.11150), r²SCAN put the d states of Zn and Cd 1.6 to 3.2 eV too high.", "Energies are from the Fermi level, and states are counted down to −12 eV, or −17 for Ba 5p and Zn 3d. A shell may have gaps between its marks, so its centre is a mean and needn't be a level. Weight in a distant band can pull a mark far out, and the centre too.", "Densities of states are of both spins, and are converged to about 5%, except beside narrow peaks and in dips. Those at the Fermi level are averaged over about 0.1 eV, so beside a steep edge they take in its tail.", "The rest of the states lies in shells that aren't named, such as most elements' outer s, or in no orbital, as between the atoms. Most metals' empty p shells aren't projected on, so their neighbours' counts and shares take in part of that weight.", "The empty d shell of Ba is projected on for the shares, and not for the counts.", "The d shell of Ba is wide enough to take in part of the neighbours' states, so its weight at the Fermi level can be too high.", "These states are calculated without spin–orbit coupling, which would split Ba 5p and Ir 5d."], "structure": {"cell": {"a": 4.43, "c": 10.244}, "sites": [["Ba", "2a", 0, 0, 0], ["Ir", "4e", 0, 0, 0.3815], ["Zn", "4d", 0, 0.5, 0.25]], "relaxed_in": "r²SCAN", "starting_structure": "a calculated one from the Open Quantum Materials Database"}, "values": {"filled_shells": {"Ba 5p": {"electrons_per_atom": 6.0, "centre_eV": -12.72, "lower_mark_eV": -12.9, "upper_mark_eV": -11.6}, "Ir 5d": {"electrons_per_atom": 8.4, "centre_eV": -2.21, "lower_mark_eV": -4.3, "upper_mark_eV": -0.7}, "Zn 3d": {"electrons_per_atom": 10.0, "centre_eV": -6.86, "lower_mark_eV": -7.1, "upper_mark_eV": -6.5}}, "states_at_the_fermi_level_per_eV_per_atom": 0.2, "mean_states_per_eV_per_atom_in_ranges_from_the_fermi_level": {"−1.5 to 0 eV": 0.88, "−0.3 to 0 eV": 0.19, "0 to 0.3 eV": 0.24, "0 to 1.5 eV": 0.42}, "shares_at_the_fermi_level_percent": {"Ir 5d": 58, "Ba 5d": 13, "Zn 3d": 2, "the rest": 28}, "states_at_the_fermi_level_per_eV_per_atom_of_its_element": {"Ba 5d": 0.13, "Ir 5d": 0.28, "Zn 3d": 0.008}}, "ground_state": {"method": "r²SCAN", "program": "our DFT code", "energy_above_hull_meV_per_atom": 98, "magnetic_order": "none"}, "notes_on_the_results": {"notes": ["Within 1.5 eV of the Fermi level the density of states, per eV and atom and averaged over about 0.1 eV, is highest (1.21) at the lower end of that range. Within 1.5 eV of the Fermi level it is lowest (0.15) at −0.10 eV."]}, "run_times": {"this_property": ["Our DFT code, r²SCAN single point with density of states, 2 runs (5 atoms, 9×9×9 k-mesh, 16×16×16 k-mesh for the density of states): 59 to 60 s each on 4 vCPUs (Intel Xeon).", "Of these, the runs added for the analysis of the shells (methods run: r²SCAN) used 3.9 vCPU-minutes.", "Of these, the runs added for the analysis of the Fermi level (methods run: r²SCAN) used 4.0 vCPU-minutes.", "A calculation may also rest on runs that weren't added for it."]}}